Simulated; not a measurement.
{"formula": "BaZn4Sn12", "space_group": "Im-3", "property": "Bader charges", "method": {"name": "r²SCAN, with Bader's analysis of the density", "program": "our DFT code", "known_error": "In our tests on over 100 crystals, our DFT code's and VASP's mean charges of an element differed by 0.01 e in the median, and by about 0.3 e at most, in perchlorates, where our DFT code's match a calculation with all the electrons."}, "notes": ["A Bader charge is not an oxidation state: in a salt it's usually smaller, and in an alloy it also counts how the atoms share the space.", "Our own script averages the atoms' charges, and gives any maximum of the density on a bond between two like atoms of a non-metal or metalloid to those atoms.", "Electrons between the atoms, as in an electride, count as an atom's unless the density has a maximum there.", "The values leave out spin–orbit coupling.", "The remaining notes are on the crystal's structure and ground state.", "r²SCAN puts grey tin, the reference for Sn, about 0.1 eV per atom too far below white tin, the metal (against the real difference in Mehl et al., arXiv:2010.07168). So a metal's formation energy can be about 0.1 eV too high for each Sn atom, as our fit to measured intermetallics also finds, with a wide scatter. That changes its energy above the hull only where elemental Sn is a competing phase."], "values": {"mean_charges_e": {"Ba": 1.28, "Zn": -0.17, "Sn": -0.05}, "mean_basin_volumes_Å3": {"Ba": 28.4, "Zn": 18.2, "Sn": 29.1}}, "structure": {"cell": {"a": 9.654}, "sites": [["Ba", "2a", 0, 0, 0], ["Zn", "8c", 0.25, 0.25, 0.25], ["Sn", "24g", 0, 0.1572, 0.3508]], "relaxed_in": "r²SCAN", "starting_structure": "a calculated one from the Alexandria database"}, "ground_state": {"method": "r²SCAN", "program": "our DFT code", "energy_above_hull_meV_per_atom": 135, "magnetic_order": "none"}, "run_times": {"this_property": ["Our DFT code, r²SCAN single point with Bader charges (17 atoms, 6×6×6 k-mesh): 40 s on 4 vCPUs (Intel Xeon)."]}}